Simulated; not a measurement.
{"material": "amorphous Sn₇₂In₂₈ oxide", "nominal_atomic_percent": {"In": 9.79, "O": 65.03, "Sn": 25.17}, "how_its_cells_were_made": "The learned potential PET-MAD-S 1.6 cooled 6 melts of about 102 atoms (starting temperature 3400 to 3800 K) at 76 to 84 K/ps, with its pressure corrected to DFT's, to 45% of their starting temperature, and then to 300 K in a few ps. VASP, in r²SCAN+rVV10 without spin, then relaxed each glass's atoms and volume at 0 K. Springs kept the hot anions from pairing. So fast a quench leaves more disorder than a real glass has, and the composition may really crystallise or unmix.", "cell": "Number 4 of 6. One cell's values scatter about the glass's.", "atoms_in_the_cell": {"In": 10, "O": 67, "Sn": 26}, "structure": {"method": "A learned potential's quench, last relaxed in r²SCAN+rVV10 by our DFT code.", "cubic_cell_side_angstrom": 10.969, "positions_angstrom": {"In": [[3.66, 8.97, 10.02], [8.44, 4.25, 4.32], [3.38, 6.5, 3.95], [5.94, 10.8, 0.38], [5.88, 10.81, 6.36], [8.98, 8.34, 10.06], [0.61, 10.57, 8.51], [3.18, 2.81, 2.97], [8.56, 4.19, 7.79], [4.24, 3.04, 5.81]], "O": [[10.79, 6.92, 2.14], [10.24, 9.45, 3.29], [5.17, 6.37, 1.49], [2.12, 5.0, 10.07], [9.52, 2.51, 4.59], [4.27, 2.8, 9.8], [1.35, 9.63, 6.89], [7.41, 4.81, 6.03], [5.91, 1.74, 1.18], [7.69, 7.59, 8.48], [7.13, 0.84, 5.03], [2.86, 0.84, 2.34], [0.24, 3.51, 9.17], [8.45, 2.36, 10.51], [3.29, 4.1, 7.5], [3.69, 7.15, 5.92], [4.21, 3.95, 1.42], [9.27, 10.0, 5.65], [8.26, 0.88, 2.51], [1.62, 2.22, 0.02], [2.32, 5.8, 2.1], [10.82, 7.72, 5.18], [6.77, 4.25, 9.04], [4.26, 4.49, 4.12], [4.56, 6.04, 9.75], [4.09, 8.24, 3.0], [3.87, 0.05, 10.6], [6.41, 8.69, 6.27], [2.69, 7.5, 0.15], [8.63, 2.12, 7.51], [1.63, 5.57, 4.56], [4.27, 10.23, 5.2], [5.91, 6.54, 3.89], [9.21, 5.01, 9.81], [2.3, 1.33, 8.38], [10.86, 7.11, 10.31], [8.35, 7.34, 5.37], [7.87, 8.63, 2.47], [6.28, 1.12, 9.54], [5.49, 8.77, 0.21], [7.66, 10.67, 7.6], [6.89, 3.36, 3.36], [3.24, 8.0, 8.28], [10.1, 5.44, 4.23], [10.77, 0.81, 1.19], [8.04, 10.36, 10.78], [7.62, 6.91, 0.01], [5.56, 6.16, 7.47], [1.05, 3.2, 3.09], [10.3, 4.17, 1.22], [4.42, 10.18, 7.94], [4.77, 1.81, 4.01], [1.53, 9.83, 10.22], [10.32, 0.9, 9.42], [1.91, 9.58, 1.82], [2.51, 2.22, 5.05], [5.16, 1.73, 7.08], [10.16, 9.12, 0.61], [9.83, 9.23, 8.34], [9.83, 5.89, 7.51], [8.2, 5.84, 2.64], [5.53, 10.36, 2.54], [1.44, 6.15, 7.65], [6.86, 4.39, 0.82], [0.07, 0.75, 5.67], [0.12, 3.89, 6.39], [2.11, 9.26, 4.51]], "Sn": [[5.92, 8.15, 2.15], [8.32, 0.78, 9.18], [0.14, 5.56, 9.14], [4.29, 1.04, 8.76], [6.47, 6.7, 5.78], [3.48, 5.67, 0.48], [3.24, 9.07, 6.5], [0.92, 8.13, 0.8], [8.93, 1.03, 5.83], [8.36, 8.79, 6.97], [0.6, 2.61, 5.02], [3.51, 6.09, 7.8], [0.25, 5.88, 5.99], [6.46, 1.32, 3.14], [5.75, 4.78, 2.6], [2.29, 3.18, 9.2], [3.49, 10.14, 3.3], [0.27, 9.7, 5.1], [8.65, 5.3, 0.74], [10.49, 2.45, 10.89], [6.5, 6.23, 9.35], [9.26, 10.42, 1.74], [0.57, 5.11, 2.77], [9.33, 7.52, 3.57], [1.82, 0.31, 0.69], [6.25, 2.94, 10.56]]}}, "density": {"method": "The volume that VASP's r²SCAN+rVV10 gave after the learned potential's quench.", "known_error": "It was 4% from the measured density (root mean square) in 45 oxide glasses and dense films.", "g_per_cm3": 6.68}, "thermal_conductivity": {"method": "Calculated by the harmonic theory of Allen and Feldman, in r²SCAN+rVV10 without spin, by our plane-wave PAW DFT code. That relaxed the cell's atoms again at its volume, to 0.003 eV/Å, and found its force constants by perturbation theory, at 500 eV and Γ. They were interpolated to 4×4×4 wavevectors, with the long-ranged forces of the Born charges. A mode's diffusivity sums its couplings to the others by the heat flux, and we gave that sum's delta function a Gaussian's standard deviation of 1 meV, which is four spacings of the lower half of the modes. The modes have Bose–Einstein statistics, and the structure is frozen at every temperature. Anharmonicity, the long free paths of sound waves, any electrons' heat and a film's interfaces are left out.", "known_error": "It usually reads low, and it failed its check on films. For about 55 bulk oxide glasses at room temperature, it gave a median 0.8 of the measured value, and 0.65 to 1.1 for eight in ten. About a quarter of those were measured as diffusivities, which we multiplied by our own heat capacities. For 19 oxide and nitride films the median was 0.8 too, but that range was 0.5 to 1.6, and it predicted the changes between one laboratory's films no better than assuming none. In–Zn and In–Ga–Zn oxides read 0.45 to 0.75, and no oxide of Hf or Zr could be checked. Other temperatures are nearly unchecked, and the cold values can be much lower still, as Si₃N₄'s was at 100 K.", "cautions": ["Some of these results are doubtful; see the notes after them."], "at_300_k_w_per_m_k": 0.822, "along_x_y_and_z_at_300_k_w_per_m_k": [0.849, 0.838, 0.778], "by_temperature_w_per_m_k": {"100 K": 0.453, "150 K": 0.6, "200 K": 0.701, "250 K": 0.772, "300 K": 0.822, "400 K": 0.882, "500 K": 0.916, "600 K": 0.936}, "notes_on_the_results": {"cautions": ["In this cell, some interpolated modes away from Γ are imaginary, and are left out."]}}, "dielectric_response": {"method": "Perturbation theory in r²SCAN+rVV10 by our DFT code, on a shifted 2×2×2 mesh, with the ions' part from the harmonic modes at Γ. One soft mode can dominate that part in a cell.", "known_error": "These weren't themselves checked against measurements. In 356 oxide cells both constants were a median 2% above those of a method in VASP, whose static constant erred by about 25% against measured oxides. That one was 1.6 to 1.8 times too high for five of nine films with much La or Zr, and only 0.4 to 0.6 of the four highest measured constants, those of Nb₂O₅, SrTa₂O₆, LaLuO₃ and a bismuth borate.", "electronic_dielectric_constant": 4.38, "static_dielectric_constant": 17.6, "mean_born_charges_e": {"In": 3.34, "O": -2.11, "Sn": 4.15}}, "run_times": ["r²SCAN+rVV10 relaxation, perturbation theory with a field and Allen–Feldman sums in our DFT code (103 atoms): 746 s on 16 vCPUs (AMD EPYC)."]}